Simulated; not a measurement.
{"formula": "Y3Mg", "space_group": "P4/mmm", "property": "optical response and colour of a metal", "method": {"name": "r²SCAN", "program": "dft", "known_error": "In our tests on 21 metals, its reflectance near 633 nm missed the measured one by 4 percentage points in the median, but by 19 to 28 in copper, TiN and AuAl₂, and in an earlier test by 38 in VN."}, "notes": ["The spectrum is that of independent particles, without local fields or spin–orbit coupling. The free electrons' damping isn't calculated, but taken as 0.1 eV. The transitions between bands are smeared by 0.1 eV, and their lifetimes, which would smooth peaks and dips, are left out.", "A reflectance is a flat surface's at normal incidence, and the colour is that of its mirror reflection in daylight. They and ε are means over polarisations. The film is free-standing and has that mean ε, and the sunlight is AM1.5G. The sphere is far smaller than the wavelength, and a value for a range is a mean over photon energy.", "These are the figures of the magnetic order that is given, and can change much with that order. The plasma energy and colour can be far off if the moments are false. Its magnetic order, with its orbitals, has less symmetry than the structure, and so adds to any difference between polarisations. Domains, or warmth, would average that part out.", "The lowest plasmon is taken as the first energy at which ε₁ rises through zero with an ε₂ under 2, or under 5 if that zero is sharp. The strongest peak of energy loss can lie far higher. Over 8 eV ε₁ often grazes zero, so the plasmon can be many eV wide, and another zero could have counted. Its energy hasn't been tested against measurement.", "The remaining notes are on the crystal's structure and ground state.", "r²SCAN can give a metal moments that are too large, or that the real one lacks, and can choose the wrong order."], "caution": "The crystal's structure or ground state is in some doubt; see the notes after the results.", "structure": {"cell": {"a": 3.735, "c": 8.833}, "sites": [["Y", "1a", 0, 0, 0], ["Y", "2h", 0.5, 0.5, 0.2783], ["Mg", "1b", 0, 0, 0.5]], "relaxed_in": "r²SCAN", "starting_structure": "a calculated one from the Alexandria database"}, "values": {"unscreened_plasma_energy_of_free_electrons_eV": 2.36, "least_unscreened_plasma_energy_over_polarisations_eV": 2.11, "polarisation_of_plasmon_and_onset": "across c", "lowest_plasmon_eV": 11.69, "interband_onset_eV": null, "reflectance_percent": {"450 nm": 52, "550 nm": 52, "633 nm": 52, "650 nm": 51}, "permittivity_at_633_nm": {"ε1": -0.7, "ε2": 17}, "interband_ε2": {"0.5 eV": 57, "0.75 eV": 39, "1 eV": 29, "1.25 eV": 22, "1.5 eV": 17, "2 eV": 16, "3 eV": 9.5, "5 eV": 3.7}, "plasmonic_quality_−ε1/ε2_at_633_nm": 0.04, "colour_CIELAB": {"L*": 77, "a*": 1, "b*": 0, "C*": 1}, "sunlight_absorbed_by_an_opaque_piece_percent": 45, "daylight_through_a_10_nm_film_percent": 30, "width_of_hyperbolic_range_eV": 0.0, "absorption_of_a_small_sphere_in_water_um2_per_um3": {"400 to 700 nm": 21, "700 to 1350 nm": 7.3}, "mean_interband_ε2_from_800_to_2500_nm": 31}, "ground_state": {"method": "r²SCAN", "program": "dft", "energy_above_hull_meV_per_atom": 31, "magnetic_order": "ferromagnetic"}, "notes_on_the_results": {"notes": ["The free electrons' plasma energy is 2.36 eV (2.5 across c and 2.1 along c). The plasmon is given for light polarised across c, where the crystal conducts best. That polarisation's ε₁ first rises through zero at 1.70 eV, but with an ε₂ of 15 that is too damped to count as a plasmon. The lowest zero that is sharp, or has little loss, is the plasmon at 11.69 eV.", "Up to 8 eV, the mean ε₂ of the transitions between bands has a local peak of 4.2 at 6.7 eV. For light polarised across c, the ε₂ of the transitions between bands is already over 1 at 0.3 eV, the lowest energy that is looked at, so no onset is given. A clear window, in which it stays under 1 just above the plasmon, is looked for only where the plasmon lies under 5 eV.", "The absorption of a small sphere of it in water has no strong, clear peak between 0.5 and 5 eV, but rises to 108 μm² per μm³ by 5 eV. The sphere's plasmon needs ε₁ near −3.5 and a small ε₂.", "From 1.62 eV to 1.95 eV, ε₁ is negative for one polarisation and positive for another, and that is the widest of several such stretches. But to count as hyperbolic it has to be larger in size than ε₂ in both, and no such range is 0.05 eV wide. Within that stretch it comes nearest at 1.71 eV, where ε is 0.07 + 15i across c and 0.92 + 16i along c.", "The remaining notes are on the crystal's structure and ground state.", "In its magnetic order, a distortion shifts atoms by up to 0.03 Å, which is averaged out in the structure that is given."]}, "run_times": {"this_property": ["r²SCAN single point with independent-particle optics (8 atoms, 980 k-points, 490-point k-mesh for the optics, 142 bands, k·p interpolation between the k-points, spin-polarised): 2.1 min on 16 vCPUs (AMD EPYC)."]}}